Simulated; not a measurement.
{"formula": "TbAg2Si2", "space_group": "I4/mmm", "property": "surface energy and work function", "of": {"face": "(1 1 2)", "termination": "Si, with TbAg2 at 0.55 Å beneath it as cut"}, "method": {"name": "r²SCAN on a slab", "program": "our DFT code", "known_error": "In our r²SCAN tests, work functions were 0.2 eV too low on average and up to 0.7 (37 faces of 16 crystals), and five elements' mean surface energies within 21% of measurement; compounds' are untested."}, "notes": ["The surface stress is rough: in our test on one face of a metal, it went from 0.8 to 1.9 N/m with the mesh and the thickness.", "The cut breaks 11.2 Ag–Si (2.58 Å), 11.2 Tb–Ag (3.38 Å), 11.2 Tb–Si (3.14 Å) and 5.6 Ag–Ag (2.93 Å) bonds per nm², for the two new faces together.", "The slab is bare and stoichiometric. A learned potential (PET-OMat) chose its cut and starting positions, from which r²SCAN relaxed it. A reconstruction may have been missed, and no other thickness was tried.", "The remaining notes are on the crystal's structure and ground state.", "Tb is calculated as trivalent, with its 4f electrons held in the core, so their moment and levels are left out. Its PAW file is pslibrary's, regenerated with an added f projector that was set by agreement with VASP."], "values": {"surface_energy_J_per_m2": 1.17, "work_function_eV": 4.36, "tensile_surface_stress_averaged_over_directions_N_per_m": 1.5, "outer_atoms_move_out_from_slab_middle_A": {"Si": 0.06}}, "structure": {"cell": {"a": 4.141, "c": 10.711}, "sites": [["Tb", "2a", 0, 0, 0], ["Ag", "4d", 0, 0.5, 0.25], ["Si", "4e", 0, 0, 0.3934]], "relaxed_in": "r²SCAN", "starting_structure": "a measured one from the Crystallography Open Database", "slab": {"atoms": 30, "thickness_A": 15.4, "surface_cell": {"a": 5.86, "b": 6.1, "gamma": 90.0}}}, "ground_state": {"method": "r²SCAN", "program": "our DFT code", "energy_above_hull_meV_per_atom": 0, "magnetic_order_without_4f_moments": "none"}, "run_times": {"this_property": ["The learned potential PET-OMat, first guess at the structure, which DFT may not use (5 atoms): 8 s on 4 vCPUs (Intel Xeon).", "The learned potential PET-OMat, screening and relaxations of candidate slabs, 3 runs (at most 112 atoms): from 28 s (1 face) to 2.8 min (12 faces) on 16 vCPUs (AMD EPYC), summing to 3.8 min.", "Our DFT code, r²SCAN relaxation in a fixed cell, 5 runs (cell with vacuum): from 16 s (15 atoms, 81 k-points, 4 steps) to 70 s (40 atoms, 30 k-points, 5 steps) on 16 vCPUs (AMD EPYC), summing to 3.6 min.", "Our DFT code, r²SCAN single point, 6 runs: from 25 s (10 atoms, 1,300 k-points) to 70 s (40 atoms, 63 k-points, cell with vacuum) on 16 vCPUs (AMD EPYC), summing to 4.9 min.", "Our DFT code, r²SCAN single point, 4 runs: from 54 s (5 atoms, 2,548 k-points) to 75 s (5 atoms, 2,340 k-points) on 4 vCPUs (AMD EPYC), summing to 4.4 min.", "Together these used 3.6 vCPU-hours.", "These runs were for 5 cuts of its faces together."]}}